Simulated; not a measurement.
{"material": "amorphous Ta₇₉Cu₁₅Ti₆", "nominal_atomic_percent": {"Cu": 15.0, "Ta": 79.0, "Ti": 6.0}, "how_its_cells_were_made": "The learned potential PET-MAD-S 1.6 cooled 6 melts of about 100 atoms (starting temperature 2600 to 3000 K) at 20 to 68 K/ps, with its pressure corrected to DFT's, to 45% of their starting temperature, and then to 300 K in a few ps. VASP, in r²SCAN at one k-point, without spin, then relaxed each glass's atoms and volume at 0 K. So fast a quench leaves more disorder than a real glass has, and the composition may really crystallise or unmix.", "cells": 5, "density": {"method": "The volume that VASP's r²SCAN gave after the learned potential's quench.", "known_error": "Against 31 measured amorphous metals it was 3% high on average, and its root-mean-square error in a change was 9%.", "g_per_cm3": 14.8}, "resistivity": {"method": "Calculated by the Kubo–Greenwood formula, in r²SCAN without spin, by our plane-wave PAW DFT code, at 500 eV on a shifted 3×3×3 mesh. The formula's delta function is broadened to a half-width of 0.1 eV at 1/e of its height. The cells' conductivities are averaged over the axes and then over the cells. The structure is VASP's relaxed one, with no thermal motion, so the temperature enters only by the Fermi function. Spin–orbit coupling, localisation beyond the cell, and a real sample's impurities, voids and surfaces are left out.", "known_error": "It narrowly missed our bar on 93 measured amorphous metals with under 40% of Mn, Fe and Co. It was about 10% low on average, and the root-mean-square error of the logarithm was 26% (32% among films), against 53% for one constant. By a split made afterwards, the 71 that are based on transition metals give 21% against 28%, with 83% of clearly different pairs in the right order, where our bar is 85%. All ten that measure over 300 µΩ cm came out at 0.4 to 0.7 of that. Only one of the 93 held nitrogen, and none was a boride or phosphide of an early transition metal.", "numerical_tests": "In tests on other cells, a 4×4×4 mesh moved seven resistivities by −2 to +7%. In PBEsol, 200 atoms moved three glasses' by about 1%, and raised a better conductor's by 19%. Our own sum on VASP's matrix elements agreed within 3% in three cells, in r²SCAN and PBEsol.", "cautions": ["Some of these results are doubtful; see the notes after them."], "at_300_k_microohm_cm": 146.0, "its_standard_error_over_the_cells": 4.0, "by_cell_microohm_cm": {"1": 155.0, "2": 152.0, "3": 146.0, "4": 149.0, "5": 130.0}, "at_other_broadenings_microohm_cm": {"0.05 eV": 151.0, "0.2 eV": 144.0, "0.4 eV": 141.0}, "notes_on_the_results": {"cautions": ["In cells 1 and 2, Bragg reflections are stronger than in most of our glasses, and such partial order can lower the resistivity.", "In cell 1, the program found no broadening at which the conductivity is level at 300 K.", "Among the checked alloys that were calculated at 100 to 200 µΩ cm, one constant did as well as this method (22%), so a small difference from another such alloy may not be real."]}}, "thermal_conductivity": {"method": "The electrons' part is from the same Kubo–Greenwood sums, in r²SCAN without spin, by our plane-wave PAW DFT code. The vibrations' part is by the harmonic theory of Allen and Feldman, in r²SCAN without spin, by our plane-wave PAW DFT code. That relaxed the atoms of cells 1 and 2 again, and found the force constants by perturbation theory, at 500 eV and Γ with the levels smeared by 0.2 eV. They were interpolated to 4×4×4 wavevectors, and the theory's delta function was given a standard deviation of 0.42 meV. The structure is frozen at every temperature. Anharmonicity and the long free paths of sound waves are left out.", "known_error": "It failed our check on 17 totals from laboratories, with a root-mean-square error of the logarithm of 44%, against 42% for a guess from one resistivity for all. Without one paper's three Fe–Sn films, whose values are indirect, those are 27 and 39%. By a split made afterwards, the seven non-magnetic ones, all bulk glasses of Zr or Pd, give 9 and 15%, but are too few to judge by. The electrons' part has the resistivity's error. In five non-magnetic glasses the vibrations' part was 0.4 to 0.8 of what the measured total leaves after the Wiedemann–Franz law. Only room temperature was compared.", "cautions": ["Some of these results are doubtful; see the notes after them."], "total_at_300_k_w_per_m_k": 5.5, "electrons_part_at_300_k_w_per_m_k": 4.99, "their_lorenz_number_v2_per_k2": 2.43e-08, "vibrations_part_at_300_k_w_per_m_k": 0.51, "total_by_temperature_w_per_m_k": {"100 K": 2.11, "150 K": 2.99, "200 K": 3.83, "250 K": 4.67, "300 K": 5.5, "400 K": 7.16, "500 K": 8.84, "600 K": 10.5}, "notes_on_the_results": {"cautions": ["In cell 1, some interpolated modes away from Γ are imaginary, and are left out."]}}, "thermopower": {"method": "The same Kubo–Greenwood sums, in r²SCAN without spin, by our plane-wave PAW DFT code.", "known_error": "It isn't converged in the mesh or the broadening, and halving or doubling that flipped its sign in about a third of 270 alloys. In three papers' nine glasses, eight of them based on Ca or Ga, its sign was right, and its root-mean-square error was 4 µV/K, against 6 for guessing zero. It didn't follow their changes with composition.", "at_300_k_microvolt_per_k": 3.1, "its_standard_error_over_the_cells": 1.0, "at_other_broadenings_microvolt_per_k": {"0.05 eV": 3.9, "0.2 eV": 2.5}}, "density_of_states": {"method": "Our sums over the same levels, in r²SCAN without spin, by our plane-wave PAW DFT code, each broadened by exp(−x²/s²) with s = 0.15 eV, and counting both spins.", "known_error": "It wasn't checked against measurements. A measured Sommerfeld coefficient is larger than the bare one, by the electrons' coupling to vibrations and spins.", "at_the_fermi_level_per_ev_and_atom": 0.82, "bare_sommerfeld_coefficient_mj_per_k2_and_mole_of_atoms": 1.9, "by_depth_below_the_fermi_level_per_ev_and_atom": {"0.5 eV": 1.02, "1 eV": 1.23, "1.5 eV": 1.28, "2 eV": 1.06, "2.5 eV": 0.73, "3 eV": 0.93, "3.5 eV": 1.19, "4 eV": 1.37, "4.5 eV": 1.16, "5 eV": 0.49, "5.5 eV": 0.22, "6 eV": 0.14, "6.5 eV": 0.15, "7 eV": 0.09, "7.5 eV": 0.08, "8 eV": 0.05}}, "thermodynamics": {"method": "Our harmonic sums over the modes of cells 1 and 2, in r²SCAN without spin, by our plane-wave PAW DFT code, at constant volume and with no part for electrons or spins.", "known_error": "They weren't checked against measurements. They leave out anharmonicity, expansion, the glass transition and the configurational entropy.", "heat_capacity_j_per_g_k": {"100 K": 0.118, "150 K": 0.138, "200 K": 0.147, "250 K": 0.152, "300 K": 0.154, "400 K": 0.157, "500 K": 0.158, "600 K": 0.159}, "vibrational_entropy_at_300_k_j_per_k_and_mole_of_atoms": 39.4, "zero_point_energy_mev_per_atom": 24.7}, "notes_on_the_results": {"remarks": ["1 of the 6 melts showed Bragg peaks at first, and ended amorphous only when cooled again, faster.", "One melt gave no relaxation. The relaxation stalled."]}, "run_times": ["r²SCAN ground state and Kubo–Greenwood sums in our DFT code, 5 runs (100 atoms): 396 to 464 s each on 16 vCPUs (AMD EPYC).", "r²SCAN relaxation, perturbation theory and Allen–Feldman sums in our DFT code, 2 runs (100 atoms): 903 to 949 s each on 16 vCPUs (AMD EPYC)."]}